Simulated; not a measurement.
{"material": "amorphous Sn₆₃Zn₁₉Si₁₀Ga₈ oxide", "family": "amorphous oxide semiconductors", "design": {"base": "Sn", "second": "Si", "second_percent": 10, "third": "Ga", "third_percent": 8, "fourth": "Zn", "fourth_percent": 19}, "nominal_atomic_percent": {"Ga": 2.89, "O": 63.9, "Si": 3.61, "Sn": 22.74, "Zn": 6.86}, "method": "One cell of this glass, which learned potentials quenched from the melt and DFT then relaxed. One cell's values scatter about the glass's. Springs kept the hot anions from pairing. So fast a quench leaves more disorder than a real glass has, and the composition may really crystallise or unmix. VASP then calculated the cells in r²SCAN+rVV10 at one k-point, without spin. A cell counts as relaxed if no force is over 0.15 eV/Å. A learned potential proposes how the ions follow a strain or a field, and directions in which it slides are pinned. That can leave one cell's modulus a fifth too high. The moduli are Voigt's averages, an upper bound. Neighbours are counted within 1.32 times the cation's usual distance to its three nearest anions, and their means are over the cations. The mean bond length averages each kind of bond's median. The formation energy is from the elements' crystals and molecules, whose runs had their own cutoff and k-meshes, with no correction. The electrons' responses are plain r²SCAN's. ε∞ is from our DFT code, by perturbation theory on a 3×3×3 mesh, with the cells as VASP had relaxed them. The ions' part of κ is VASP's, with Born charges from a finite field at one k-point. The spectrum is VASP's, of independent electrons on a 3×3×3 mesh, with the empty bands raised by HSE06's shift. Tauc's line is fitted where α is 30,000 to 200,000 per cm, and no gap is given where it ends well below the cells' lowest transitions. The index is at 633 nm, from our DFT code's ε∞, with that spectrum's dispersion.", "check_against_measurements": {"summary": "Against measurements on dense films and bulk glasses of oxides and oxynitrides, this method's mean error, and its root-mean-square error in a change, were: density 1% low and 5% (45 cases); Young's modulus 18% low and 21% (29 cases); index 1% high and 3% (34 cases); dielectric constant κ 3% low and 37% (76 cases); Tauc gap 13% low and 23% (31 cases, and 1 with no value). Over amorphous materials of all sorts, they were 1% high and 2% for 50 bond lengths, and 1% high and 13% for 53 coordination numbers. No formation energy or thermal conductivity was compared. Those cases had ε∞ from VASP's finite field at one k-point, so the index and κ with our DFT code's ε∞ haven't been compared with measurements.", "properties": {"density": {"bar": "met", "least_change_taken_as_resolved": "12%"}, "Young's modulus": {"bar": "missed, with an error in a change of 21% (23% among films), against a bar of 11% and 64% for predicting no change", "least_change_taken_as_resolved": "26%"}, "refractive index": {"bar": "missed, with an error in a change of 4.1% among films, against a bar of 3.5% and 19% for predicting no change", "least_change_taken_as_resolved": "7%"}, "dielectric constant κ": {"bar": "missed, with an error in a change of 37% (45% among films), against a bar of 15% and 90% for predicting no change", "least_change_taken_as_resolved": "57%"}, "mean bond length": {"bar": "missed, with an error in a change of 2.7% among films, against a bar of 2% and 22% for predicting no change", "least_change_taken_as_resolved": "4%"}, "mean coordination number": {"bar": "missed, with an error in a change of 13% (15% among films), against a bar of 10% and 69% for predicting no change", "least_change_taken_as_resolved": "17%"}}}, "atoms_in_the_cell": {"Ga": 2, "O": 64, "Si": 4, "Sn": 23, "Zn": 7}, "density_g_per_cm3": 6.027, "youngs_modulus_gpa": 119.894, "mean_coordination": 5.361, "mean_bond_length_angstrom": 2.011, "formation_energy_ev_per_atom": -1.864, "static_dielectric_constant": 14.23, "refractive_index": 2.061, "bulk_modulus_gpa": 108.628, "shear_modulus_gpa": 45.551, "electronic_dielectric_constant": 4.064, "hse06_gap_between_levels_at_gamma_ev": 2.47, "failures": [], "structure_from_the_learned_potential": {"cubic_cell_side_angstrom": 10.727, "positions_angstrom": {"Ga": [[4.624, 7.228, 6.402], [1.038, 10.443, 10.061]], "O": [[7.412, 3.981, 4.06], [7.774, 4.656, 6.604], [3.211, 0.177, 9.939], [8.486, 2.152, 7.368], [4.716, 2.545, 4.184], [1.684, 9.773, 1.082], [7.335, 9.444, 4.677], [8.569, 10.073, 1.995], [8.774, 1.472, 4.297], [3.275, 7.704, 7.604], [8.473, 2.581, 1.199], [3.989, 2.54, 6.742], [2.132, 6.39, 9.727], [9.517, 7.863, 3.019], [2.422, 9.824, 3.824], [0.556, 7.418, 1.068], [0.938, 4.527, 0.452], [0.071, 3.755, 3.064], [1.073, 1.332, 9.144], [0.171, 0.765, 1.914], [3.945, 0.283, 2.086], [1.526, 1.41, 4.453], [6.567, 0.378, 10.402], [3.561, 4.84, 0.451], [1.73, 8.886, 9.296], [10.053, 3.419, 5.906], [7.474, 8.207, 8.875], [2.634, 10.674, 7.266], [2.544, 4.491, 4.838], [10.044, 9.677, 10.509], [1.547, 2.721, 6.839], [10.174, 6.991, 8.33], [9.6, 6.018, 5.27], [4.542, 5.371, 6.663], [6.809, 6.782, 3.415], [2.715, 2.687, 2.367], [4.081, 7.639, 4.657], [8.56, 5.378, 10.233], [7.555, 7.482, 0.821], [5.305, 2.704, 1.625], [10.159, 3.825, 8.703], [10.632, 9.782, 4.223], [4.489, 0.174, 5.162], [5.762, 9.306, 2.307], [5.645, 5.764, 9.346], [6.589, 6.862, 6.252], [10.563, 0.427, 6.537], [2.549, 3.912, 8.901], [1.22, 8.377, 6.081], [1.14, 6.468, 3.595], [4.386, 4.795, 2.958], [6.582, 4.946, 1.137], [4.3, 2.45, 9.976], [4.355, 8.496, 10.176], [9.23, 8.585, 6.183], [5.331, 8.858, 7.062], [6.799, 3.152, 9.351], [8.948, 5.454, 2.062], [1.265, 5.618, 6.937], [6.361, 1.892, 6.129], [8.927, 1.387, 9.563], [3.409, 7.534, 2.069], [7.813, 10.515, 7.17], [5.033, 0.57, 8.215]], "Si": [[4.184, 3.196, 2.806], [4.864, 1.703, 5.554], [2.245, 4.833, 10.251], [7.902, 5.889, 0.899]], "Sn": [[10.465, 9.309, 1.837], [3.175, 6.207, 3.544], [8.737, 3.383, 10.039], [0.175, 5.575, 1.992], [8.963, 10.485, 5.351], [2.843, 4.392, 6.89], [10.52, 7.712, 4.813], [4.8, 0.851, 0.39], [1.346, 7.346, 7.949], [2.05, 0.774, 2.559], [3.084, 1.686, 8.434], [5.298, 4.166, 10.489], [6.985, 1.186, 8.406], [1.498, 10.382, 5.602], [7.32, 8.611, 6.931], [8.052, 2.875, 5.591], [0.945, 3.299, 4.787], [4.399, 9.523, 3.657], [2.527, 7.935, 0.344], [3.94, 9.485, 8.406], [10.485, 2.095, 7.729], [7.5, 8.534, 2.808], [7.657, 5.818, 4.853]], "Zn": [[8.419, 0.395, 0.409], [9.728, 2.128, 2.625], [9.262, 8.144, 9.528], [6.333, 5.222, 7.692], [6.077, 7.581, 10.071], [9.924, 5.252, 7.255], [7.1, 3.427, 2.287]]}}, "structure_relaxed_by_dft": {"cubic_cell_side_angstrom": 10.714, "positions_angstrom": {"Ga": [[4.628, 7.215, 6.401], [1.029, 10.438, 10.054]], "O": [[7.386, 3.98, 4.057], [7.761, 4.649, 6.599], [3.203, 0.179, 9.929], [8.475, 2.147, 7.355], [4.709, 2.528, 4.168], [1.69, 9.761, 1.086], [7.318, 9.448, 4.657], [8.564, 10.07, 2.0], [8.765, 1.473, 4.293], [3.271, 7.696, 7.597], [8.463, 2.582, 1.197], [3.979, 2.525, 6.725], [2.127, 6.38, 9.713], [9.507, 7.849, 3.01], [2.411, 9.803, 3.81], [0.56, 7.403, 1.069], [0.912, 4.511, 0.439], [0.074, 3.757, 3.056], [1.075, 1.337, 9.135], [0.181, 0.773, 1.906], [3.949, 0.286, 2.08], [1.532, 1.411, 4.445], [6.579, 0.389, 10.387], [3.535, 4.826, 0.467], [1.719, 8.88, 9.281], [10.034, 3.416, 5.892], [7.467, 8.165, 8.874], [2.635, 10.665, 7.257], [2.543, 4.485, 4.828], [10.029, 9.661, 10.508], [1.54, 2.713, 6.832], [10.16, 6.983, 8.326], [9.59, 6.009, 5.259], [4.542, 5.35, 6.661], [6.8, 6.781, 3.412], [2.711, 2.685, 2.348], [4.074, 7.622, 4.653], [8.558, 5.383, 10.224], [7.557, 7.484, 0.82], [5.306, 2.701, 1.615], [10.154, 3.83, 8.691], [10.616, 9.775, 4.208], [4.476, 0.157, 5.143], [5.75, 9.284, 2.28], [5.607, 5.76, 9.337], [6.586, 6.854, 6.249], [10.552, 0.422, 6.534], [2.554, 3.904, 8.888], [1.219, 8.37, 6.076], [1.141, 6.456, 3.591], [4.396, 4.791, 2.956], [6.567, 4.949, 1.131], [4.3, 2.447, 9.957], [4.349, 8.5, 10.17], [9.21, 8.564, 6.162], [5.33, 8.855, 7.06], [6.798, 3.164, 9.334], [8.928, 5.443, 2.072], [1.268, 5.615, 6.923], [6.354, 1.879, 6.113], [8.952, 1.399, 9.552], [3.407, 7.53, 2.072], [7.808, 10.497, 7.179], [5.035, 0.569, 8.208]], "Si": [[4.182, 3.193, 2.795], [4.854, 1.688, 5.542], [2.227, 4.821, 10.235], [7.891, 5.889, 0.905]], "Sn": [[10.456, 9.307, 1.846], [3.174, 6.192, 3.539], [8.737, 3.39, 10.032], [0.168, 5.567, 1.984], [8.947, 10.474, 5.35], [2.839, 4.383, 6.877], [10.513, 7.7, 4.802], [4.801, 0.841, 0.378], [1.341, 7.342, 7.94], [2.056, 0.776, 2.556], [3.074, 1.693, 8.423], [5.277, 4.162, 10.485], [6.975, 1.196, 8.392], [1.504, 10.374, 5.596], [7.316, 8.597, 6.944], [8.037, 2.875, 5.581], [0.94, 3.296, 4.781], [4.388, 9.493, 3.635], [2.522, 7.93, 0.343], [3.936, 9.478, 8.396], [10.468, 2.09, 7.732], [7.493, 8.534, 2.798], [7.647, 5.815, 4.847]], "Zn": [[8.422, 0.402, 0.41], [9.715, 2.124, 2.626], [9.25, 8.107, 9.554], [6.33, 5.209, 7.699], [6.063, 7.569, 10.075], [9.907, 5.247, 7.248], [7.09, 3.428, 2.286]]}}, "run_times": ["r²SCAN response to a field in our DFT code, 4 runs (100 to 102 atoms): 28 to 46 s each on one H100."]}